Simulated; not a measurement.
{"material": "amorphous Sb₂₇As₂₂Sn₁₅Te₃₆", "nominal_atomic_percent": {"As": 22.0, "Sb": 27.0, "Sn": 15.0, "Te": 36.0}, "how_its_cells_were_made": "A learned potential (a NEP) cooled 6 melts of about 100 atoms (starting temperature 1200 K) at 0.7 to 2.1 K/ps, under 0.3 GPa, and another, PET-MAD, annealed them. VASP, in r²SCAN+rVV10 without spin, then relaxed each glass's atoms and volume at 0 K. The melts were cooled under a load, which was chosen to bring six trial glasses near their measured densities. So fast a quench leaves more disorder than a real glass has, and the composition may really crystallise or unmix.", "cell": "Number 5 of 6. One cell's values scatter about the glass's.", "atoms_in_the_cell": {"As": 22, "Sb": 26, "Sn": 15, "Te": 35}, "structure": {"method": "A learned potential's quench, last relaxed in r²SCAN+rVV10 by our DFT code.", "cubic_cell_side_angstrom": 14.549, "positions_angstrom": {"As": [[13.86, 13.81, 4.08], [3.6, 9.31, 7.68], [6.78, 12.93, 8.49], [0.53, 4.05, 3.34], [12.28, 7.98, 12.72], [4.1, 0.59, 14.51], [11.83, 4.29, 13.5], [10.64, 6.09, 12.28], [11.25, 11.83, 5.37], [13.71, 11.49, 4.94], [11.07, 13.13, 13.86], [10.8, 4.58, 1.16], [8.17, 7.93, 11.42], [0.25, 3.24, 8.64], [6.09, 0.22, 9.91], [8.17, 11.82, 10.23], [13.04, 10.31, 1.98], [11.9, 5.3, 10.3], [10.34, 13.07, 3.43], [12.08, 12.01, 11.93], [7.85, 5.6, 8.1], [6.19, 0.77, 13.11]], "Sb": [[12.37, 2.2, 9.73], [10.2, 9.51, 4.54], [2.45, 2.68, 4.64], [10.52, 9.75, 11.73], [14.51, 8.62, 3.97], [1.88, 6.3, 3.68], [6.67, 9.51, 9.87], [6.77, 4.18, 14.34], [5.43, 1.33, 2.26], [13.39, 7.59, 10.27], [6.82, 5.74, 10.61], [3.36, 10.62, 1.29], [12.38, 6.55, 2.17], [10.79, 8.99, 1.74], [10.94, 12.91, 9.61], [11.05, 5.69, 4.51], [6.79, 8.56, 13.76], [10.52, 5.72, 8.07], [3.92, 0.94, 8.56], [13.01, 3.61, 5.17], [14.09, 10.18, 14.09], [8.75, 6.21, 0.46], [14.51, 11.3, 7.51], [14.18, 5.33, 14.32], [12.3, 7.95, 5.75], [4.39, 12.72, 4.57]], "Sn": [[11.27, 0.87, 4.44], [7.2, 0.15, 4.78], [1.88, 2.49, 11.38], [10.75, 1.35, 13.53], [0.49, 2.6, 0.82], [5.29, 8.29, 5.62], [0.11, 13.3, 11.77], [7.35, 10.34, 2.71], [6.7, 4.64, 4.75], [12.55, 13.04, 1.79], [3.62, 11.52, 9.55], [6.99, 12.73, 12.52], [2.26, 5.33, 8.67], [7.78, 2.06, 8.59], [2.73, 8.2, 12.21]], "Te": [[8.9, 11.74, 14.41], [4.19, 7.47, 9.46], [3.29, 3.02, 13.89], [5.61, 2.1, 6.34], [9.67, 0.6, 10.8], [8.46, 3.82, 11.91], [4.97, 10.59, 12.71], [2.36, 12.77, 7.22], [4.95, 6.41, 13.42], [1.73, 14.55, 3.38], [8.12, 6.89, 3.1], [5.56, 12.61, 1.89], [1.47, 8.35, 0.48], [1.21, 10.47, 10.88], [8.85, 14.2, 7.2], [0.71, 12.77, 0.07], [7.81, 1.33, 0.69], [4.92, 4.13, 2.42], [11.33, 9.33, 9.05], [13.86, 5.35, 7.25], [5.14, 8.52, 2.02], [13.6, 1.37, 12.62], [7.79, 8.16, 7.42], [1.13, 8.69, 7.01], [8.63, 2.49, 3.83], [2.55, 10.65, 4.05], [3.4, 5.36, 5.92], [4.29, 3.46, 9.87], [12.23, 1.53, 1.73], [6.55, 10.97, 5.5], [2.84, 14.2, 11.26], [13.45, 14.23, 8.86], [1.05, 5.67, 11.79], [10.7, 2.94, 7.35], [0.72, 1.56, 6.69]]}}, "density": {"method": "The volume that VASP's r²SCAN+rVV10 gave after the learned potential's quench.", "known_error": "It was about 4% under the measured density in 32 chalcogenide glasses and films.", "g_per_cm3": 5.96}, "thermal_conductivity": {"method": "Calculated by the harmonic theory of Allen and Feldman, in r²SCAN+rVV10 without spin, by our plane-wave PAW DFT code. That relaxed the cell's atoms again at its volume, to 0.003 eV/Å, and found its force constants by perturbation theory, at 300 eV and Γ. They were interpolated to 4×4×4 wavevectors. The long-ranged forces of the Born charges are left out in this cell, where the filled and empty levels at that k-point, which may be a defect's, lie within 0.5 eV, and the levels there are smeared by 0.05 eV. A mode's diffusivity sums its couplings to the others by the heat flux, and we gave that sum's delta function a Gaussian's standard deviation of 0.31 meV, which is four spacings of the lower half of the modes. The modes have Bose–Einstein statistics, and the structure is frozen at every temperature. Anharmonicity, the long free paths of sound waves, any electrons' heat and a film's interfaces are left out.", "known_error": "It usually reads low, and it failed its check on changes. For about 35 chalcogenide glasses and films at room temperature, it gave a median of about 0.75 of the measured value, and 0.6 to 1.15 for eight in ten. Most bulk selenides read about 0.7, as did Ge₂Sb₂Te₅, the best-measured film, while one laboratory's films and two Te-rich glasses mostly read high. It followed the changes among bulk Ge–Ga–Se glasses, but among like tellurides it did worse than assuming none. Other temperatures are unchecked, and many such glasses soften or crystallise below 600 K.", "at_300_k_w_per_m_k": 0.18, "along_x_y_and_z_at_300_k_w_per_m_k": [0.173, 0.198, 0.17], "by_temperature_w_per_m_k": {"100 K": 0.169, "150 K": 0.176, "200 K": 0.178, "250 K": 0.18, "300 K": 0.18, "400 K": 0.181, "500 K": 0.181, "600 K": 0.181}}, "notes_on_the_results": {"remarks": ["3 of the 6 melts showed Bragg peaks at first, and ended amorphous only when cooled again, faster."]}, "run_times": ["r²SCAN+rVV10 relaxation, perturbation theory and Allen–Feldman sums in our DFT code (98 atoms): 871 s on 16 vCPUs (AMD EPYC)."]}